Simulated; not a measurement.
{"formula": "CoSO4", "space_group": "Pnma", "property": "surface energy and band edges", "of": {"face": "(1 0 0)", "terminations": ["half a plane of Co, with 3 O at 1.09 Å beneath it as cut", "half a plane of Co, with 3 O at 1.09 Å beneath it as cut"]}, "method": {"name": "r²SCAN+U (U = 2.3 eV on Co) on a slab, with HSE06 for the band edges that are marked so", "program": "dft", "known_error": "Magnets with a gap are untested, and on ten faces of other crystals ionisation energies were on average 0.8 eV too low in r²SCAN and 0.4 eV off in HSE06, and up to 1.7 and 1.1 too low. No slab in those tests had a U."}, "notes": ["The slab was started in the crystal's magnetic order, and no other was tried at the face.", "The band edges are the crystal's own, and leave out the face's states in the gap, which either side may hold.", "The moments are sizes, for each element's outermost atoms, however deep those lie. Each is within a sphere whose radius is about 0.4 of its atom's shortest bond, so a change in that bond at the face changes the value by that alone.", "The cut leaves half of one plane on each side, and a face that ends in a whole plane can have very different values.", "The cut breaks 18.9 Co–O (2.00 to 2.26 Å) bonds per nm², for the two new faces together.", "The slab's two sides end in the same planes, but their atoms may lie differently, so its energy and stress are their means, and any pair of numbers has one for each.", "The slab is bare and stoichiometric. A learned potential (PET-OMat) chose its cut and starting positions, from which r²SCAN+U relaxed it, with its middle held. A reconstruction may have been missed.", "The remaining notes are on the crystal's structure and ground state.", "In our tests on oxides, the gap in r²SCAN with a U missed measured ones by 0.5 eV on average, and was about as often too wide as too narrow.", "r²SCAN+U can choose the wrong magnetic order, or give one to a crystal that really has none."], "caution": "Some of these results are doubtful; see the notes after them.", "structure": {"cell": {"a": 8.637, "b": 6.693, "c": 4.745}, "sites": [["Co", "4a", 0, 0, 0], ["S", "4c", 0.1792, 0.25, 0.4784], ["O", "4c", 0.1259, 0.25, 0.7762], ["O", "4c", 0.3533, 0.25, 0.4621], ["O", "8d", 0.1259, 0.0665, 0.341]], "relaxed_in": "r²SCAN+U (U = 2.3 eV on Co)", "starting_structure": "a measured one from the Crystallography Open Database", "slab": {"atoms": 72, "thickness_A": 25.9, "surface_cell": {"a": 4.74, "b": 6.69, "gamma": 90.0}}}, "values": {"mean_surface_energy_J_per_m2": 0.91, "ionisation_energy_eV": [7.76, 6.75], "electron_affinity_eV": [3.96, 2.96], "ionisation_energy_hse06_eV": [8.39, 7.33], "electron_affinity_hse06_eV": [3.36, 2.3], "filled_surface_states_above_valence_top_eV": 0.46, "empty_surface_states_below_conduction_bottom_eV": 0.49, "mean_tensile_surface_stress_averaged_over_directions_N_per_m": -1.4, "outer_atoms_move_out_from_slab_middle_A": [{"Co": -1.2}, {"Co": -0.89}], "moment_within_spheres_of_topmost_atoms_μB": [{"Co": 2.46}, {"Co": 2.45}], "their_moment_within_spheres_in_the_crystal_μB": [{"Co": 2.61}, {"Co": 2.61}]}, "ground_state": {"method": "r²SCAN+U", "program": "dft", "energy_above_hull_meV_per_atom": 0, "magnetic_order": "antiferromagnetic"}, "notes_on_the_results": {"notes": ["Relaxing moves Co atoms by up to 1.3 Å, so the values are of a face that has rearranged, and may no longer end as it was cut.", "In HSE06 the crystal and the slab may have their open shells in different states, so its band edges are less sure.", "In the slab's middle, the orbitals that have a U started from the crystal's own filling. Near its faces they went on from a thinner slab's, which had started from that too. The free atoms were slightly shaken. Some or all of the outer Co ions ended in another filling than the crystal's. The outer ions' other fillings weren't searched, and one may lie lower.", "Another cut of this face gives 0.83 J/m²."]}, "run_times": {"this_property": ["The learned potential PET-OMat, first guess at the structure, which DFT may not use (24 atoms): 7 s on 4 vCPUs (Intel Xeon).", "The learned potential PET-OMat, screening and relaxations of candidate slabs, 4 runs: from 2.0 min (at most 96 atoms, 1 face) to 8.8 min (at most 96 atoms, 12 faces) on 16 vCPUs, summing to 19 min.", "r²SCAN+U relaxation in a fixed cell, 11 runs (spin-polarised): from 39 s (24 atoms, 45 k-points, 6 steps) to 4.3 min (72 atoms, 12 k-points, cell with vacuum, 8 steps) on 16 vCPUs (AMD EPYC), summing to 29 min.", "r²SCAN+U single point, 15 runs (spin-polarised): from 11 s (24 atoms, 45 k-points) to 3.0 min (120 atoms, 9 k-points, cell with vacuum) on 16 vCPUs (AMD EPYC), summing to 14 min.", "r²SCAN+U single point with band energies, 5 runs (spin-polarised): from 11 s (24 atoms, 45 k-points, bands at 1 k-point) to 6.6 min (120 atoms, 9 k-points, bands at 20 k-points, cell with vacuum) on 16 vCPUs (AMD EPYC), summing to 17 min.", "r²SCAN+U single point with band energies (24 atoms, 24 k-points, bands at 1 k-point, spin-polarised): 20 s on 4 vCPUs (AMD EPYC).", "HSE06 single point with band energies (24 atoms, 24 k-points, bands at 3 k-points, spin-polarised): 99 s on 16 vCPUs (AMD EPYC).", "HSE06 single point, unfinished (72 atoms, 4 k-points, spin-polarised, cell with vacuum): 5.0 h on 16 vCPUs (AMD EPYC).", "HSE06 single point, 3 runs (48 atoms, 6 k-points, spin-polarised, cell with vacuum): 43 min to 2.2 h each on 16 vCPUs (AMD EPYC), summing to 4.2 h.", "Together these used 168 vCPU-hours.", "These runs were for 4 cuts of its faces together."]}}